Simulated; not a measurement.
{"property": "formation energy and charge levels of a defect in a 2D semiconductor or insulator", "host": "monolayer MoTe₂ (2H)", "formula": "MoTe2", "defect": "an adatom of P", "symbol": "P_ad", "series": ["Adatoms on monolayer MoTe₂, with what is put in changing", "Monolayers with P as an adatom, with the host changing"], "method": "Plane-wave PAW DFT in our DFT code, on a free-standing monolayer that repeats only in its plane, with no symmetry and no vibrations. r²SCAN+rVV10 made 109 rough relaxations in a cell of 36 sites at one k-point, from different sites, remade bonds, random moves and net spins, and from the lowest neutral shapes among 120 relaxations in the learned potential PET-MAD and in another. r²SCAN+rVV10 relaxed the lowest few at each charge in the main cell of 108 sites at Γ, and HSE06, which has no dispersion here, relaxed the lowest few of those, and each charge's shape at the next. r²SCAN+rVV10 also tried HSE06's lowest. rev-vdW-DF2 relaxed only r²SCAN+rVV10's lowest, or failing that HSE06's. Each of these three functionals has its own lattice, which is held. Forces were brought under 0.025 eV/Å. The charges from −2 to +2 were tried. The screened hybrid is a single point on HSE06's structure. It is r²SCAN with a share of exact exchange that follows the sheet's calculated screening, from 5% at short range to 100% at long range. Spin–orbit coupling is only in the values that name it, which are single points with any moment along the normal. Each listed charge's lowest state in the main cell was tested by our DFT code's search for lower electronic states. A charged cell is corrected to a lone defect by our own form of the dielectric-slab correction (after Komsa and others, Phys. Rev. X 4, 031044), with r²SCAN+rVV10's static polarisabilities and the far atoms' potentials.", "lab_check_and_known_error": "This kind missed its lab check for levels, sites and ionisation energies, and passed it for the type of doping. The levels were measured by tunnelling in Mo and W dichalcogenides on substrates, while these sheets are free, and are themselves uncertain by 0.1 to 0.35 eV. With spin–orbit shifts added, HSE06's one-electron levels missed 21 measured depths by 0.30 eV on average (14% of the gap, against a mark of 10%), mostly by being shallower, and ordered 87% of clearly different pairs rightly. Its charge transition levels missed 12 by 0.29 eV (15%), the screened hybrid's by 0.27 (14%), and both ordered only 55% rightly. HSE06 had the measured type of doping in 24 of 26 cases, and the site, shape or spin in 10 of 14, some of them measured on thicker crystals, and two hosts' ionisation energies missed by 3% on average. Before doubtful measurements were set aside those were 25 of 29, 10 of 15 and, for three hosts, 6%. No formation energy was checked against a measurement. In r²SCAN+rVV10, and mostly in Mo and W dichalcogenides, a cell about twice as large moved formation energies and levels by 0.02 eV on average (under 1% of the mean energy or gap), though a shallow carrier's can move by 0.2. In that functional VASP repeated 49 formation energies to 0.02 eV on average (0.7% of their mean size), and 99 levels to under 0.01 eV (0.3% of the gap). In 59 cases from across this kind, a search with three times the starts found an HSE06 state that was over 0.1 eV lower (4% of a typical gap) at 10 of 195 charges, by up to 0.85 eV, though at none in a Mo or W dichalcogenide.", "definitions": "A defect counts as named while its guests stay near their sites and no other atom leaves its own by most of a bond. Other defects of the same atoms, such as swaps, weren't searched in full. Charge transition levels are thermodynamic, between the lowest shapes and spins found at each charge, and include the weakly screened energy of charging a sheet in vacuum. Of the band gaps, only the screened hybrid's and G₀W₀'s have that energy too, so a level just beyond another method's edge (a negative depth) can be inside a free sheet's gap. The screened hybrid's depths can be a few tenths of an eV too large, as its gap is mostly wider than G₀W₀'s and lacks spin–orbit coupling. A substrate or a dielectric would narrow the gap, and make donors and acceptors shallower. A carrier spreads over the cell if its mean weight on the outer half of the atoms is over 60% of that on all. A charge that is only such a carrier isn't counted, and a method that doesn't hold a charge has no value for its levels. A defect that is positive at mid-gap acts as a donor, and one that is negative as an acceptor, while a neutral one may still be a deep trap. There two charges are given where a level lies within 0.1 eV, and a neutral defect's spread carrier counts as given up. The screening length is 2π times the in-plane polarisability. One-electron levels are Kohn–Sham eigenvalues above that method's valence band, aligned by the far atoms with no charge correction. They're among the ten bands on either side of the last filled one, less those that spread over the cell. Without spin or spin–orbit coupling each holds two electrons. HSE06's solid reservoirs have r²SCAN+rVV10's cells, which are scaled to its own minimum unless they hold layers, chains or molecules. In a limit that is rich in one of the host's elements, the monolayer sets the other's, and no further compound is considered. A method in which the monolayer is unstable against its elements has no such limits. Heights count from the bent sheet, and nearest atoms are in Å from the defect's middle, with z along the normal. Moments are Hirshfeld's. A small v is a vacancy.", "notes": ["In HSE06 neutral P_ad is metastable, since a separate search found the same atom 1.64 eV lower inside the layer. No barrier between them was calculated.", "P_ad(+1) has another spin within 0.05 eV in HSE06, so its spin is undecided.", "In r²SCAN+rVV10 the level to the charge -2 lies well inside the conduction band, and isn't listed."], "host_values": {"lattice_constants_Å": {"HSE06": [3.512], "r²SCAN+rVV10": [3.54], "rev-vdW-DF2": [3.538]}, "bonds_in_HSE06_Å": {"Mo–Te": [2.7]}, "band_gap_eV": {"HSE06": 1.57, "screened hybrid": 1.9, "r²SCAN+rVV10": 1.17, "rev-vdW-DF2": 1.11, "r²SCAN+rVV10 with spin–orbit coupling": 1.04, "G₀W₀ from r²SCAN, on HSE06's structure": 1.67}, "valence_band_from_the_vacuum_eV": {"HSE06": -5.22, "screened hybrid": -5.4, "r²SCAN+rVV10": -5.08, "rev-vdW-DF2": -5.08, "r²SCAN+rVV10 with spin–orbit coupling": -4.95}, "static_screening_length_in_r²SCAN+rVV10_Å": 67.6, "carriers_trapped_by_the_perfect_sheet": {"about": "In the same cells and methods, the sheet with no defect was searched for a pair of holes or of electrons that traps itself, from joined atoms and broken bonds, and in HSE06 for a single carrier, from a few distortions. A positive depth means that they are lower trapped than in the band, and a negative one that the state is metastable. No barrier to trapping was calculated, and none of this was checked against a measurement.", "states": [{"carriers": "an electron", "structure_in_HSE06": "No bond is made or broken. The largest moment is 0.78 μB, on Mo.", "transition": "(0/-1)", "below_the_conduction_band_eV": {"HSE06": -0.06, "screened hybrid": 0.02}}, {"carriers": "two electrons", "structure_in_HSE06": "No bond is made or broken. The largest moment is 0.80 μB, on Mo.", "transition": "(0/-2)", "below_the_conduction_band_eV": {"HSE06": -0.33, "screened hybrid": -0.24}}]}, "formation_energy_eV_per_formula_unit": {"HSE06": -1.0, "r²SCAN+rVV10": -0.66, "rev-vdW-DF2": -0.53}}, "formation_energy_when_neutral_eV": {"from black P": {"HSE06": 2.92, "r²SCAN+rVV10": 2.86, "rev-vdW-DF2": 2.83}}, "energy_released_as_the_free_neutral_atom_joins_the_sheet_eV": {"HSE06": 0.42, "r²SCAN+rVV10": 0.69, "rev-vdW-DF2": 0.82}, "charge_with_the_Fermi_level_at_mid_gap": {"HSE06": "0", "screened hybrid": "0", "r²SCAN+rVV10": "0", "rev-vdW-DF2": "0"}, "charges_stable_within_the_gap": {"HSE06": [1, 0, -1], "screened hybrid": [1, 0, -1]}, "charge_transition_levels": [{"transition": "(+2/+1)", "from_the_vacuum_eV": {"HSE06": -5.51, "screened hybrid": -5.55, "r²SCAN+rVV10": -5.5, "rev-vdW-DF2": -5.43, "r²SCAN+rVV10 with spin–orbit coupling": -5.48}, "above_the_valence_band_eV": {"HSE06": -0.29, "screened hybrid": -0.15, "r²SCAN+rVV10": -0.42, "rev-vdW-DF2": -0.35, "r²SCAN+rVV10 with spin–orbit coupling": -0.54}, "below_the_conduction_band_eV": {"HSE06": 1.86, "screened hybrid": 2.05, "r²SCAN+rVV10": 1.59, "rev-vdW-DF2": 1.46, "r²SCAN+rVV10 with spin–orbit coupling": 1.57}}, {"transition": "(+1/0)", "from_the_vacuum_eV": {"HSE06": -5.03, "screened hybrid": -5.06, "r²SCAN+rVV10": -5.08, "rev-vdW-DF2": -5.11, "r²SCAN+rVV10 with spin–orbit coupling": -5.06}, "above_the_valence_band_eV": {"HSE06": 0.18, "screened hybrid": 0.34, "r²SCAN+rVV10": 0.0, "rev-vdW-DF2": -0.03, "r²SCAN+rVV10 with spin–orbit coupling": -0.11}, "below_the_conduction_band_eV": {"HSE06": 1.39, "screened hybrid": 1.56, "r²SCAN+rVV10": 1.18, "rev-vdW-DF2": 1.14, "r²SCAN+rVV10 with spin–orbit coupling": 1.15}}, {"transition": "(0/-1)", "from_the_vacuum_eV": {"HSE06": -3.88, "screened hybrid": -3.94, "r²SCAN+rVV10": -4.0, "rev-vdW-DF2": -4.18, "r²SCAN+rVV10 with spin–orbit coupling": -3.99}, "above_the_valence_band_eV": {"HSE06": 1.34, "screened hybrid": 1.46, "r²SCAN+rVV10": 1.07, "rev-vdW-DF2": 0.9, "r²SCAN+rVV10 with spin–orbit coupling": 0.96}, "below_the_conduction_band_eV": {"HSE06": 0.23, "screened hybrid": 0.44, "r²SCAN+rVV10": 0.1, "rev-vdW-DF2": 0.21, "r²SCAN+rVV10 with spin–orbit coupling": 0.08}}], "agreement_of_the_methods": "HSE06, r²SCAN+rVV10 and rev-vdW-DF2 agree on the sign of the formation energy from the elements, and span 0.09 eV, or 3% of the largest. HSE06, screened hybrid, r²SCAN+rVV10 and rev-vdW-DF2 agree on its charge at mid-gap. From the vacuum, the 4 functionals' (+2/+1) levels span 0.12 eV, or 8% of HSE06's gap. From the vacuum, the 4 functionals' (+1/0) levels span 0.08 eV, or 5% of HSE06's gap. From the vacuum, the 4 functionals' (0/-1) levels span 0.30 eV, or 19% of HSE06's gap.", "states": [{"charge": 2, "method": "HSE06", "net_spin_μB": 1, "structure": "One P lies 1.09 Å beyond the sheet's outer plane of atoms, in line with a site of Mo along the normal, with 3 Te at 2.45 and 2.59 (×2) Å and 1 Mo at 2.69 Å.", "largest_moments_μB": ["Mo 0.26", "Mo 0.26", "Mo 0.26", "P 0.25", "Mo -0.06"], "Bader_charges_e": ["P -0.22"], "one_electron_levels_in_the_gap_eV": {"HSE06": ["0.27: up, filled, 48% on Mo, 31% on Te, 20% on P", "1.01: up, empty, 54% on Mo, 30% on Te, 15% on P", "1.31: up, empty, 76% on Mo, 23% on Te", "1.44 (×2): up, empty, 72% on Mo, 27% on Te", "1.09 (×2): down, empty, 52% on Mo, 30% on Te, 18% on P", "1.33: down, empty, 75% on Mo, 23% on Te"], "r²SCAN+rVV10 with spin–orbit coupling": ["0.12: filled", "0.51: empty", "0.59 (×2): empty", "0.82 (×2): empty", "1.01: empty"]}, "charge_correction_eV": 2.61, "nearest_atoms": ["P 0.00 0.00 3.02", "Te -1.89 -1.10 1.90", "Te 0.15 2.37 1.97", "Te 2.13 -1.06 1.97", "Mo 0.14 0.08 0.33"]}, {"charge": 1, "method": "HSE06", "net_spin_μB": 2, "structure": "One P lies 2.25 Å beyond the sheet's outer plane of atoms, in line with a site of Te along the normal, with 1 Te at 2.43 Å.", "largest_moments_μB": ["P 1.58", "Mo 0.10", "Mo 0.10", "Mo 0.10", "Te 0.08", "Mo -0.05", "Mo -0.05"], "Bader_charges_e": ["P +0.06"], "one_electron_levels_in_the_gap_eV": {"HSE06": ["0.68 (×2): down, empty, 64% on P, 20% on Mo, 16% on Te"], "r²SCAN+rVV10 with spin–orbit coupling": ["0.19: empty", "0.23: empty"]}, "charge_correction_eV": 0.68, "nearest_atoms": ["P 0.00 0.00 4.04", "Te 0.00 0.00 1.61", "Te 1.77 -3.07 1.82", "Te -1.77 -3.07 1.82", "Te 3.55 0.01 1.82", "Te -3.55 0.01 1.82", "Te 1.77 3.08 1.82", "Te -1.78 3.08 1.82"], "next_states_found": [{"higher_by_eV": {"HSE06": 0.02}, "net_spin_μB": 0, "structure": "One P lies 1.84 Å beyond the sheet's outer plane of atoms, bridging two atoms, with 2 Te at 2.50 Å."}, {"higher_by_eV": {"HSE06": 0.25}, "net_spin_μB": 2, "structure": "One P lies 1.09 Å beyond the sheet's outer plane of atoms, in line with a site of Mo along the normal, with 3 Te at 2.48 (×2) and 2.71 Å and 1 Mo at 2.71 Å."}]}, {"charge": 0, "method": "HSE06", "net_spin_μB": 1, "structure": "One P lies 2.24 Å beyond the sheet's outer plane of atoms, in line with a site of Te along the normal, with 1 Te at 2.37 Å.", "largest_moments_μB": ["P 0.81", "Mo 0.17"], "Bader_charges_e": ["P -0.24"], "one_electron_levels_in_the_gap_eV": {"HSE06": ["0.10: up, filled, 42% on Mo, 38% on P, 19% on Te", "0.31: down, filled, 59% on P, 24% on Mo, 17% on Te", "1.38: down, empty, 43% on P, 34% on Mo, 23% on Te"], "r²SCAN+rVV10 with spin–orbit coupling": ["0.05: filled", "0.24: filled", "0.84: empty"]}, "nearest_atoms": ["P 0.00 0.00 4.03", "Te 0.07 -0.02 1.66", "Te -3.47 -0.02 1.81", "Te -1.71 3.04 1.80", "Te -1.70 -3.07 1.81", "Te 1.82 3.02 1.80", "Te 1.82 -3.07 1.80", "Te 3.58 -0.01 1.80"], "next_states_found": [{"higher_by_eV": {"HSE06": 0.35}, "net_spin_μB": 3, "structure": "One P lies 2.77 Å beyond the sheet's outer plane of atoms, in a hollow, with 3 Te at 3.44 Å. No covalent bond's length joins the P to the sheet."}]}, {"charge": -1, "method": "HSE06", "net_spin_μB": 0, "structure": "One P lies 2.22 Å beyond the sheet's outer plane of atoms, in line with a site of Te along the normal, with 1 Te at 2.28 Å.", "Bader_charges_e": ["P -0.42"], "one_electron_levels_in_the_gap_eV": {"HSE06": ["0.68 (×2): filled, 56% on P, 26% on Mo, 18% on Te"], "r²SCAN+rVV10 with spin–orbit coupling": ["0.54 (×4): filled"]}, "charge_correction_eV": 0.76, "nearest_atoms": ["P 0.00 0.00 3.98", "Te 0.00 0.00 1.70", "Te 1.74 -3.03 1.79", "Te -1.74 -3.03 1.79", "Te -3.49 0.01 1.79", "Te 3.49 0.01 1.79", "Te -1.75 3.02 1.79", "Te 1.75 3.02 1.79"], "next_states_found": [{"higher_by_eV": {"HSE06": 0.18}, "net_spin_μB": 2, "structure": "One P lies 2.18 Å beyond the sheet's outer plane of atoms, in line with a site of Te along the normal, with 1 Te at 2.38 Å. Its moments are opposed (a broken-symmetry state), so this isn't a true gap between multiplets."}]}], "lowest_neutral_shapes_of_the_search": [{"method": "r²SCAN+rVV10, roughly, in the small cell", "above_the_lowest_eV": 0.0, "net_spin_μB": 1, "structure": "One P lies 2.25 Å beyond the sheet's outer plane of atoms, in line with a site of Te along the normal, with 1 Te at 2.37 Å."}, {"method": "r²SCAN+rVV10, roughly, in the small cell", "above_the_lowest_eV": 0.31, "net_spin_μB": 1, "structure": "One P lies 1.89 Å beyond the sheet's outer plane of atoms, bridging two atoms, with 2 Te at 2.50 and 2.54 Å."}, {"method": "r²SCAN+rVV10, roughly, in the small cell", "above_the_lowest_eV": 0.37, "net_spin_μB": 3, "structure": "One P lies 2.26 Å beyond the sheet's outer plane of atoms, in a hollow, with 3 Te at 3.00 and 3.06 (×2) Å."}, {"method": "r²SCAN+rVV10, roughly, in the small cell", "above_the_lowest_eV": 0.71, "net_spin_μB": 3, "structure": "One P lies 2.17 Å beyond the sheet's outer plane of atoms, in line with a site of Te along the normal, with 1 Te at 2.42 Å."}], "run_times": ["r²SCAN+rVV10 single point in our DFT code (36 atoms): 14 s on 4 vCPUs (AMD EPYC).", "r²SCAN+rVV10 rough relaxations of the search, up to eight in turn, in our DFT code, 22 runs (37 atoms): 83 to 6,020 s each on 4 vCPUs (AMD EPYC, Intel Xeon).", "relaxations with a learned potential, and not DFT (37 atoms): 7 s on one shared H100.", "relaxations with the learned potential PET-MAD, and not DFT (37 atoms): 48 s on 16 vCPUs (Intel Xeon).", "r²SCAN+rVV10 single point in our DFT code, 6 runs (108 to 109 atoms): 43 to 835 s each on 16 vCPUs (AMD EPYC, Intel Xeon).", "r²SCAN+rVV10 relaxation in our DFT code, 17 runs (109 atoms): 70 to 1,163 s each on 16 vCPUs (AMD EPYC, Intel Xeon).", "HSE06 single point in our DFT code (108 atoms): 14 s on one H100.", "HSE06 relaxation in our DFT code, 12 runs (109 atoms): 20 to 49 s each on one H100.", "HSE06 search for a lower electronic state in our DFT code, 5 runs (109 atoms): 46 to 106 s each on one H100.", "r²SCAN+rVV10 search for a lower electronic state in our DFT code, 5 runs (109 atoms): 517 to 1,876 s each on 16 vCPUs (AMD EPYC, Intel Xeon).", "screened hybrid single point in our DFT code (108 atoms): 31 s on one H200.", "screened hybrid single point with a search for a lower electronic state in our DFT code, 4 runs (109 atoms): 54 to 264 s each on one H100.", "rev-vdW-DF2 single point in our DFT code (108 atoms): 26 s on 16 vCPUs (AMD EPYC).", "rev-vdW-DF2 relaxation with a search for a lower electronic state in our DFT code, 4 runs (109 atoms): 295 to 1,000 s each on 16 vCPUs (Intel Xeon).", "r²SCAN+rVV10 spin–orbit single point in our DFT code (108 atoms): 15 s on one H200.", "r²SCAN+rVV10 spin–orbit single point with a search for a lower electronic state in our DFT code, 4 runs (109 atoms): 27 to 105 s each on one H100."]}